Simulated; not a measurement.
{"material": "amorphous Ca₀.₉Pr₀.₁O₁.₀₅ on GaN", "family": "amorphous insulators on GaN and silicon carbide", "design": {"channel": "GaN", "host": "Ca", "guest": "Pr", "share": 0.1, "nitrogen": 0}, "what": "one periodic stack of partly crystallised Ca₀.₉Pr₀.₁O₁.₀₅ and GaN(0001), with two interfaces", "formula": "Ca50Ga120Pr6H18N120O68", "method": "Quenched from the melt with the learned potential PET-MAD, and partly relaxed in r²SCAN (our DFT code) with the channel's inner planes held. The barriers use this stack's line-up, HSE06 edges for the channel, and dielectric-dependent PBE0 edges for the vibrating glass. The channel is two mirrored halves, whose backs are capped with hydrogen and face each other across a gap.", "check_against_measurements": {"summary": "Barriers for holes were compared with 18 photoemission values from three groups, mostly of simple oxides on GaN. A change of insulator within one group's values was 0.63 eV off, against 1.03 eV for predicting no change, but among the metal oxides alone it was hardly better than predicting no change. Barriers for electrons failed the same check (1.6 eV off, no better than no change), and oxynitrides, the interface's own dipole and the other properties are unchecked.", "properties": {"barrier for holes": {"bar": "missed, with an error in a change of 0.63 eV, where 0.5 was allowed and predicting no change gives 1.03", "least_change_taken_as_resolved": "0.65 eV"}}, "failed": {"barrier for electrons": "an error in a change of 1.63 eV, against a bar of 0.50 and 1.60 for predicting no change"}}, "known_limit": "Against 12 measured cases on GaN and SiC, ten of this method's conduction edges were within about 0.8 eV, as often high as low. MgO's was about 3 eV too low, and that of an oxide of Al and Ti 1.5 eV too high. So a change in the barrier for electrons between insulators was no better than predicting none. Where our DFT code holds a lanthanide's 4f shell in the core, it uses pslibrary's PAW files with an added f projector. That projector was set by agreement with VASP, so a repeat in VASP isn't wholly independent.", "caveats": ["The learned potential treated Pr as La. DFT has Pr with its 4f shell in the core, so the edges leave out any 4f levels.", "By our own rule, a cell is partly crystallised if its cations' strongest Bragg peak is over half a perfect crystal's. Glassy ones have 0.15 to 0.4 of it, and some lie between.", "The hybrid's gaps of these glasses can miss those of real films by about 2 eV either way. Silica's is 9.9 eV against a measured 8.9 (Afanas'ev and Stesmans, 2000), and MgO's barriers on GaN are 2.3 eV for holes and 0.1 for electrons, against a measured 1.2 and 2.8 (Supardan and colleagues, 2019)."], "caution": "Some of these results are doubtful; see the notes after them.", "quench_ps": 13.8, "partly_crystallised": true, "strongest_bragg_peak_of_the_cations": 0.626, "barriers_ev": {"electrons": 1.208, "holes": 0.419}, "r2scan_gap_at_one_k_point_ev": 1.147, "largest_force_left_ev_angstrom": 0.182, "structure_from_learned_potential": {"lattice_angstrom": [[9.567, 5.524, 0.0], [-9.567, 5.524, 0.0], [0.0, 0.0, 52.072]], "sites_fractional": [["Ga", 0.9988, 0.4946, 0.5412], ["Ga", 0.1764, 0.8428, 0.5405], ["Ga", 0.9937, 0.9915, 0.5402], ["Ga", 0.166, 0.3207, 0.5404], ["Ga", 0.3245, 0.658, 0.5418], ["Ga", 0.341, 0.1744, 0.5384], ["Ga", 0.5109, 0.5151, 0.5409], ["Ga", 0.6674, 0.844, 0.5421], ["Ga", 0.501, 0.9923, 0.529], ["Ga", 0.6659, 0.3313, 0.5412], ["Ga", 0.8468, 0.6631, 0.5417], ["Ga", 0.8377, 0.1684, 0.5313], ["N", 0.1643, 0.6674, 0.5281], ["N", 0.3403, 0.006, 0.5253], ["N", 0.1652, 0.1561, 0.5265], ["N", 0.3321, 0.4955, 0.5283], ["N", 0.4942, 0.8214, 0.5261], ["N", 0.5073, 0.3434, 0.5272], ["N", 0.6817, 0.6808, 0.5287], ["N", 0.8336, 0.9997, 0.5262], ["N", 0.6677, 0.1654, 0.526], ["N", 0.8323, 0.4914, 0.5271], ["N", 0.0061, 0.8331, 0.5273], ["N", 0.0058, 0.3331, 0.526], ["Ga", 0.1665, 0.667, 0.4902], ["Ga", 0.3304, 0.0004, 0.4878], ["Ga", 0.1659, 0.1652, 0.4893], ["Ga", 0.3335, 0.4991, 0.4902], ["Ga", 0.4992, 0.8272, 0.4882], ["Ga", 0.5014, 0.3358, 0.4897], ["Ga", 0.6697, 0.6684, 0.4905], ["Ga", 0.8334, 0.9971, 0.4883], ["Ga", 0.6677, 0.1698, 0.4872], ["Ga", 0.8336, 0.4996, 0.4898], ["Ga", 0.0003, 0.8326, 0.4898], ["Ga", 0.0038, 0.3366, 0.4883], ["N", 0.0, 0.5, 0.4767], ["N", 0.1667, 0.8333, 0.4767], ["N", 0.0, 0.0, 0.4767], ["N", 0.1667, 0.3333, 0.4767], ["N", 0.3333, 0.6667, 0.4767], ["N", 0.3333, 0.1667, 0.4767], ["N", 0.5, 0.5, 0.4767], ["N", 0.6667, 0.8333, 0.4767], ["N", 0.5, 0.0, 0.4767], ["N", 0.6667, 0.3333, 0.4767], ["N", 0.8333, 0.6667, 0.4767], ["N", 0.8333, 0.1667, 0.4767], ["Ga", 0.0, 0.5, 0.4391], ["Ga", 0.1667, 0.8333, 0.4391], ["Ga", 0.0, 0.0, 0.4391], ["Ga", 0.1667, 0.3333, 0.4391], ["Ga", 0.3333, 0.6667, 0.4391], ["Ga", 0.3333, 0.1667, 0.4391], ["Ga", 0.5, 0.5, 0.4391], ["Ga", 0.6667, 0.8333, 0.4391], ["Ga", 0.5, 0.0, 0.4391], ["Ga", 0.6667, 0.3333, 0.4391], ["Ga", 0.8333, 0.6667, 0.4391], ["Ga", 0.8333, 0.1667, 0.4391], ["N", 0.1667, 0.6667, 0.4268], ["N", 0.3333, 1.0, 0.4268], ["N", 0.1667, 0.1667, 0.4268], ["N", 0.3333, 0.5, 0.4268], ["N", 0.5, 0.8333, 0.4268], ["N", 0.5, 0.3333, 0.4268], ["N", 0.6667, 0.6667, 0.4268], ["N", 0.8333, 1.0, 0.4268], ["N", 0.6667, 0.1667, 0.4268], ["N", 0.8333, 0.5, 0.4268], ["N", 0.0, 0.8333, 0.4268], ["N", 1.0, 0.3333, 0.4268], ["Ga", 0.1667, 0.6667, 0.3892], ["Ga", 0.3333, 1.0, 0.3892], ["Ga", 0.1667, 0.1667, 0.3892], ["Ga", 0.3333, 0.5, 0.3892], ["Ga", 0.5, 0.8333, 0.3892], ["Ga", 0.5, 0.3333, 0.3892], ["Ga", 0.6667, 0.6667, 0.3892], ["Ga", 0.8333, 1.0, 0.3892], ["Ga", 0.6667, 0.1667, 0.3892], ["Ga", 0.8333, 0.5, 0.3892], ["Ga", 0.0, 0.8333, 0.3892], ["Ga", 1.0, 0.3333, 0.3892], ["N", 0.0, 0.5, 0.3769], ["N", 0.1667, 0.8333, 0.3769], ["N", 0.0, 0.0, 0.3769], ["N", 0.1667, 0.3333, 0.3769], ["N", 0.3333, 0.6667, 0.3769], ["N", 0.3333, 0.1667, 0.3769], ["N", 0.5, 0.5, 0.3769], ["N", 0.6667, 0.8333, 0.3769], ["N", 0.5, 0.0, 0.3769], ["N", 0.6667, 0.3333, 0.3769], ["N", 0.8333, 0.6667, 0.3769], ["N", 0.8333, 0.1667, 0.3769], ["Ga", 0.0, 0.5, 0.3393], ["Ga", 0.1667, 0.8333, 0.3393], ["Ga", 0.0, 0.0, 0.3393], ["Ga", 0.1667, 0.3333, 0.3393], ["Ga", 0.3333, 0.6667, 0.3393], ["Ga", 0.3333, 0.1667, 0.3393], ["Ga", 0.5, 0.5, 0.3393], ["Ga", 0.6667, 0.8333, 0.3393], ["Ga", 0.5, 0.0, 0.3393], ["Ga", 0.6667, 0.3333, 0.3393], ["Ga", 0.8333, 0.6667, 0.3393], ["Ga", 0.8333, 0.1667, 0.3393], ["N", 0.1667, 0.6667, 0.327], ["N", 0.3333, 1.0, 0.327], ["N", 0.1667, 0.1667, 0.327], ["N", 0.3333, 0.5, 0.327], ["N", 0.5, 0.8333, 0.327], ["N", 0.5, 0.3333, 0.327], ["N", 0.6667, 0.6667, 0.327], ["N", 0.8333, 1.0, 0.327], ["N", 0.6667, 0.1667, 0.327], ["N", 0.8333, 0.5, 0.327], ["N", 0.0, 0.8333, 0.327], ["N", 1.0, 0.3333, 0.327], ["H", 0.3333, 1.0, 0.3074], ["H", 0.1667, 0.1667, 0.3074], ["H", 0.3333, 0.5, 0.3074], ["H", 0.5, 0.8333, 0.3074], ["H", 0.6667, 0.6667, 0.3074], ["H", 0.6667, 0.1667, 0.3074], ["H", 0.8333, 0.5, 0.3074], ["H", 0.0, 0.8333, 0.3074], ["H", 1.0, 0.3333, 0.3074], ["Ga", 0.9944, 0.4971, 0.9978], ["Ga", 0.1725, 0.8306, 0.9981], ["Ga", 0.0264, 0.0063, 0.0015], ["Ga", 0.1571, 0.3295, 0.9978], ["Ga", 0.3337, 0.6682, 0.006], ["Ga", 0.3205, 0.1774, 0.9951], ["Ga", 0.4866, 0.4751, 0.9984], ["Ga", 0.6765, 0.8374, 0.9951], ["Ga", 0.4935, 0.0044, 0.9964], ["Ga", 0.666, 0.3275, 0.0072], ["Ga", 0.8298, 0.6642, 0.006], ["Ga", 0.8369, 0.1641, 0.0001], ["N", 0.1629, 0.6608, 0.0129], ["N", 0.33, 0.0051, 0.0107], ["N", 0.1711, 0.1803, 0.0145], ["N", 0.3314, 0.4981, 0.011], ["N", 0.5054, 0.838, 0.0097], ["N", 0.5002, 0.3248, 0.0143], ["N", 0.6569, 0.6581, 0.009], ["N", 0.8437, 0.9952, 0.0112], ["N", 0.6652, 0.1597, 0.0124], ["N", 0.8313, 0.4987, 0.0136], ["N", 0.002, 0.8264, 0.012], ["N", 0.9973, 0.3361, 0.0124], ["Ga", 0.1644, 0.666, 0.0503], ["Ga", 0.3336, 0.0024, 0.0481], ["Ga", 0.1687, 0.1693, 0.0505], ["Ga", 0.3318, 0.4973, 0.0497], ["Ga", 0.5029, 0.8367, 0.0491], ["Ga", 0.4977, 0.3313, 0.0508], ["Ga", 0.6629, 0.6658, 0.0493], ["Ga", 0.8352, 0.9994, 0.0489], ["Ga", 0.6663, 0.1634, 0.0503], ["Ga", 0.8348, 0.4995, 0.0514], ["Ga", 0.0025, 0.8345, 0.0504], ["Ga", 0.0005, 0.3339, 0.0493], ["N", 0.0, 0.5, 0.0622], ["N", 0.1667, 0.8333, 0.0622], ["N", 0.0, 0.0, 0.0622], ["N", 0.1667, 0.3333, 0.0622], ["N", 0.3333, 0.6667, 0.0622], ["N", 0.3333, 0.1667, 0.0622], ["N", 0.5, 0.5, 0.0622], ["N", 0.6667, 0.8333, 0.0622], ["N", 0.5, 0.0, 0.0622], ["N", 0.6667, 0.3333, 0.0622], ["N", 0.8333, 0.6667, 0.0622], ["N", 0.8333, 0.1667, 0.0622], ["Ga", 0.0, 0.5, 0.0998], ["Ga", 0.1667, 0.8333, 0.0998], ["Ga", 0.0, 0.0, 0.0998], ["Ga", 0.1667, 0.3333, 0.0998], ["Ga", 0.3333, 0.6667, 0.0998], ["Ga", 0.3333, 0.1667, 0.0998], ["Ga", 0.5, 0.5, 0.0998], ["Ga", 0.6667, 0.8333, 0.0998], ["Ga", 0.5, 0.0, 0.0998], ["Ga", 0.6667, 0.3333, 0.0998], ["Ga", 0.8333, 0.6667, 0.0998], ["Ga", 0.8333, 0.1667, 0.0998], ["N", 0.1667, 0.6667, 0.112], ["N", 0.3333, 1.0, 0.112], ["N", 0.1667, 0.1667, 0.112], ["N", 0.3333, 0.5, 0.112], ["N", 0.5, 0.8333, 0.112], ["N", 0.5, 0.3333, 0.112], ["N", 0.6667, 0.6667, 0.112], ["N", 0.8333, 1.0, 0.112], ["N", 0.6667, 0.1667, 0.112], ["N", 0.8333, 0.5, 0.112], ["N", 0.0, 0.8333, 0.112], ["N", 1.0, 0.3333, 0.112], ["Ga", 0.1667, 0.6667, 0.1496], ["Ga", 0.3333, 1.0, 0.1496], ["Ga", 0.1667, 0.1667, 0.1496], ["Ga", 0.3333, 0.5, 0.1496], ["Ga", 0.5, 0.8333, 0.1496], ["Ga", 0.5, 0.3333, 0.1496], ["Ga", 0.6667, 0.6667, 0.1496], ["Ga", 0.8333, 1.0, 0.1496], ["Ga", 0.6667, 0.1667, 0.1496], ["Ga", 0.8333, 0.5, 0.1496], ["Ga", 0.0, 0.8333, 0.1496], ["Ga", 1.0, 0.3333, 0.1496], ["N", 0.0, 0.5, 0.1619], ["N", 0.1667, 0.8333, 0.1619], ["N", 0.0, 0.0, 0.1619], ["N", 0.1667, 0.3333, 0.1619], ["N", 0.3333, 0.6667, 0.1619], ["N", 0.3333, 0.1667, 0.1619], ["N", 0.5, 0.5, 0.1619], ["N", 0.6667, 0.8333, 0.1619], ["N", 0.5, 0.0, 0.1619], ["N", 0.6667, 0.3333, 0.1619], ["N", 0.8333, 0.6667, 0.1619], ["N", 0.8333, 0.1667, 0.1619], ["Ga", 0.0, 0.5, 0.1995], ["Ga", 0.1667, 0.8333, 0.1995], ["Ga", 0.0, 0.0, 0.1995], ["Ga", 0.1667, 0.3333, 0.1995], ["Ga", 0.3333, 0.6667, 0.1995], ["Ga", 0.3333, 0.1667, 0.1995], ["Ga", 0.5, 0.5, 0.1995], ["Ga", 0.6667, 0.8333, 0.1995], ["Ga", 0.5, 0.0, 0.1995], ["Ga", 0.6667, 0.3333, 0.1995], ["Ga", 0.8333, 0.6667, 0.1995], ["Ga", 0.8333, 0.1667, 0.1995], ["N", 0.1667, 0.6667, 0.2118], ["N", 0.3333, 1.0, 0.2118], ["N", 0.1667, 0.1667, 0.2118], ["N", 0.3333, 0.5, 0.2118], ["N", 0.5, 0.8333, 0.2118], ["N", 0.5, 0.3333, 0.2118], ["N", 0.6667, 0.6667, 0.2118], ["N", 0.8333, 1.0, 0.2118], ["N", 0.6667, 0.1667, 0.2118], ["N", 0.8333, 0.5, 0.2118], ["N", 0.0, 0.8333, 0.2118], ["N", 1.0, 0.3333, 0.2118], ["H", 0.3333, 1.0, 0.2314], ["H", 0.1667, 0.1667, 0.2314], ["H", 0.3333, 0.5, 0.2314], ["H", 0.5, 0.8333, 0.2314], ["H", 0.6667, 0.6667, 0.2314], ["H", 0.6667, 0.1667, 0.2314], ["H", 0.8333, 0.5, 0.2314], ["H", 0.0, 0.8333, 0.2314], ["H", 1.0, 0.3333, 0.2314], ["Ca", 0.084, 0.8524, 0.7013], ["Ca", 0.8275, 0.7354, 0.7814], ["O", 0.3918, 0.501, 0.629], ["O", 0.5484, 0.5672, 0.8451], ["Ca", 0.7371, 0.9961, 0.8815], ["Ca", 0.607, 0.1091, 0.8194], ["O", 0.0591, 0.8707, 0.6248], ["O", 0.9424, 0.4908, 0.9647], ["O", 0.5027, 0.0529, 0.677], ["O", 0.4923, 0.3769, 0.6753], ["Ca", 0.7162, 0.7492, 0.9228], ["O", 0.187, 0.408, 0.6797], ["O", 0.192, 0.7871, 0.9652], ["O", 0.9049, 0.3224, 0.7025], ["Ca", 0.4927, 0.6669, 0.8772], ["Ca", 0.3976, 0.7479, 0.8164], ["Ca", 0.8482, 0.7505, 0.6025], ["O", 0.8667, 0.908, 0.7552], ["O", 0.479, 0.0159, 0.9617], ["Ca", 0.96, 0.2891, 0.6532], ["O", 0.7323, 0.8396, 0.6275], ["O", 0.0196, 0.0038, 0.7136], ["O", 0.6472, 0.9178, 0.5735], ["O", 0.2063, 0.0525, 0.6726], ["Ca", 0.3091, 0.4201, 0.9372], ["Ca", 0.9586, 0.9606, 0.6563], ["Pr", 0.1583, 0.0767, 0.5966], ["Ca", 0.618, 0.9394, 0.6525], ["Ca", 0.0896, 0.5417, 0.7055], ["Ca", 0.0328, 0.8311, 0.8845], ["Ca", 0.3903, 0.1744, 0.7031], ["O", 0.0024, 0.2443, 0.7539], ["O", 0.4073, 0.1448, 0.623], ["Ca", 0.4906, 0.0886, 0.7602], ["Ca", 0.387, 0.5087, 0.7063], ["Ca", 0.9728, 0.3348, 0.9405], ["O", 0.1412, 0.262, 0.574], ["Ca", 0.5032, 0.4332, 0.8107], ["O", 0.392, 0.5079, 0.7826], ["O", 0.7543, 0.8018, 0.8788], ["O", 0.2727, 0.9486, 0.7324], ["O", 0.7494, 0.1871, 0.6277], ["O", 0.9512, 0.6087, 0.8726], ["Ca", 0.8547, 0.3317, 0.7456], ["Ca", 0.5149, 0.3818, 0.597], ["O", 0.2189, 0.8158, 0.9084], ["O", 0.6934, 0.479, 0.6273], ["O", 0.834, 0.6525, 0.8217], ["O", 0.6536, 0.8182, 0.7949], ["Ca", 0.7155, 0.7813, 0.8341], ["O", 0.1966, 0.9102, 0.8501], ["O", 0.6339, 0.3275, 0.8303], ["O", 0.8698, 0.1192, 0.9159], ["O", 0.8307, 0.1557, 0.9662], ["O", 0.1495, 0.0405, 0.9723], ["Ca", 0.729, 0.5216, 0.8562], ["Ca", 0.69, 0.1345, 0.7033], ["O", 0.8369, 0.7396, 0.6843], ["Ca", 0.1223, 0.6819, 0.5933], ["O", 0.4167, 0.9467, 0.7974], ["O", 0.0548, 0.1646, 0.6309], ["O", 0.2848, 0.2825, 0.7262], ["Ca", 0.8304, 0.0479, 0.6011], ["Ca", 0.2662, 0.0147, 0.8099], ["Ca", 0.2754, 0.2894, 0.6542], ["O", 0.2888, 0.6259, 0.7347], ["Ca", 0.7842, 0.4272, 0.7988], ["Ca", 0.5928, 0.2594, 0.6496], ["O", 0.4253, 0.8661, 0.6234], ["Ca", 0.0547, 0.226, 0.7099], ["O", 0.1683, 0.5181, 0.9214], ["Ca", 0.733, 0.5151, 0.7271], ["Ca", 0.026, 0.6708, 0.9372], ["O", 0.9445, 0.9536, 0.5751], ["Ca", 0.0604, 0.7117, 0.8271], ["Ca", 0.5155, 0.7074, 0.7598], ["O", 0.2321, 0.8925, 0.5747], ["Pr", 0.4759, 0.0452, 0.5905], ["Ca", 0.2708, 0.9759, 0.9432], ["O", 0.4007, 0.3469, 0.9713], ["O", 0.4807, 0.6059, 0.9197], ["Pr", 0.7688, 0.8613, 0.7127], ["O", 0.0761, 0.502, 0.6289], ["O", 0.6518, 0.2887, 0.5759], ["O", 0.7048, 0.8541, 0.9605], ["O", 0.9637, 0.5766, 0.7382], ["Ca", 0.9572, 0.0411, 0.9466], ["O", 0.1512, 0.615, 0.797], ["O", 0.4992, 0.7188, 0.6782], ["Ca", 0.1816, 0.4379, 0.5982], ["O", 0.3094, 0.6535, 0.5769], ["Pr", 0.1193, 0.0595, 0.7539], ["O", 0.3142, 0.6854, 0.8585], ["O", 0.5945, 0.947, 0.8471], ["O", 0.5379, 0.8947, 0.9048], ["O", 0.6116, 0.9552, 0.7352], ["Ca", 0.3588, 0.737, 0.9291], ["Ca", 0.1598, 0.747, 0.7622], ["O", 0.1259, 0.3029, 0.9634], ["O", 0.0094, 0.4586, 0.575], ["Ca", 0.3843, 0.9002, 0.8722], ["Pr", 0.2736, 0.9231, 0.6489], ["O", 0.6077, 0.2675, 0.7289], ["O", 0.2048, 0.7448, 0.6818], ["O", 0.3514, 0.189, 0.781], ["O", 0.9558, 0.8322, 0.9275], ["O", 0.5911, 0.6112, 0.7297], ["Ca", 0.1842, 0.4618, 0.7701], ["Ca", 0.6609, 0.0242, 0.9402], ["Pr", 0.6233, 0.6017, 0.6562], ["Ca", 0.1296, 0.5816, 0.8829], ["Ca", 0.8358, 0.4074, 0.6032], ["Ca", 0.3972, 0.8361, 0.7088], ["O", 0.8126, 0.0378, 0.6804], ["O", 0.0797, 0.8691, 0.7857], ["Ca", 0.4567, 0.381, 0.7559], ["Ca", 0.5078, 0.7183, 0.5987], ["Ca", 0.285, 0.6066, 0.653], ["O", 0.3657, 0.182, 0.5732], ["Ca", 0.7726, 0.0291, 0.7707], ["O", 0.5419, 0.5615, 0.5752], ["O", 0.6794, 0.4983, 0.7731], ["O", 0.9017, 0.6423, 0.5744], ["O", 0.7275, 0.2086, 0.7825]]}, "structure_after_r2scan": {"lattice_angstrom": [[9.567, 5.524, 0.0], [-9.567, 5.524, 0.0], [0.0, 0.0, 52.072]], "sites_fractional": [["Ga", 0.0, 0.4978, 0.5409], ["Ga", 0.1774, 0.8466, 0.5408], ["Ga", 0.995, 0.9947, 0.5408], ["Ga", 0.1668, 0.3243, 0.5402], ["Ga", 0.3242, 0.6598, 0.5415], ["Ga", 0.3409, 0.1766, 0.5387], ["Ga", 0.5089, 0.5175, 0.5405], ["Ga", 0.6671, 0.847, 0.5418], ["Ga", 0.5033, 0.994, 0.5308], ["Ga", 0.6662, 0.3348, 0.5408], ["Ga", 0.8456, 0.666, 0.5425], ["Ga", 0.8374, 0.1696, 0.5325], ["N", 0.1649, 0.6708, 0.5279], ["N", 0.3429, 0.0089, 0.5256], ["N", 0.1653, 0.1585, 0.5266], ["N", 0.3313, 0.4977, 0.5277], ["N", 0.4941, 0.8229, 0.5259], ["N", 0.5069, 0.3458, 0.527], ["N", 0.6815, 0.683, 0.5286], ["N", 0.835, 0.0018, 0.5262], ["N", 0.6683, 0.1679, 0.526], ["N", 0.8333, 0.4957, 0.5273], ["N", 0.0059, 0.8354, 0.5277], ["N", 0.0051, 0.3347, 0.5261], ["Ga", 0.1665, 0.6675, 0.4903], ["Ga", 0.3315, 0.0008, 0.4883], ["Ga", 0.1658, 0.1652, 0.4895], ["Ga", 0.3334, 0.4996, 0.4901], ["Ga", 0.4989, 0.8281, 0.4884], ["Ga", 0.5014, 0.3362, 0.4897], ["Ga", 0.6701, 0.6691, 0.4907], ["Ga", 0.8338, 0.9978, 0.4886], ["Ga", 0.6674, 0.1695, 0.4877], ["Ga", 0.8337, 0.5003, 0.49], ["Ga", 0.0002, 0.8329, 0.4902], ["Ga", 0.0034, 0.3364, 0.4886], ["N", 0.0, 0.5, 0.4767], ["N", 0.1667, 0.8333, 0.4767], ["N", 0.0, 0.0, 0.4767], ["N", 0.1667, 0.3333, 0.4767], ["N", 0.3333, 0.6667, 0.4767], ["N", 0.3333, 0.1667, 0.4767], ["N", 0.5, 0.5, 0.4767], ["N", 0.6667, 0.8333, 0.4767], ["N", 0.5, 0.0, 0.4767], ["N", 0.6667, 0.3333, 0.4767], ["N", 0.8333, 0.6667, 0.4767], ["N", 0.8333, 0.1667, 0.4767], ["Ga", 0.0, 0.5, 0.4391], ["Ga", 0.1667, 0.8333, 0.4391], ["Ga", 0.0, 0.0, 0.4391], ["Ga", 0.1667, 0.3333, 0.4391], ["Ga", 0.3333, 0.6667, 0.4391], ["Ga", 0.3333, 0.1667, 0.4391], ["Ga", 0.5, 0.5, 0.4391], ["Ga", 0.6667, 0.8333, 0.4391], ["Ga", 0.5, 0.0, 0.4391], ["Ga", 0.6667, 0.3333, 0.4391], ["Ga", 0.8333, 0.6667, 0.4391], ["Ga", 0.8333, 0.1667, 0.4391], ["N", 0.1667, 0.6667, 0.4268], ["N", 0.3333, 1.0, 0.4268], ["N", 0.1667, 0.1667, 0.4268], ["N", 0.3333, 0.5, 0.4268], ["N", 0.5, 0.8333, 0.4268], ["N", 0.5, 0.3333, 0.4268], ["N", 0.6667, 0.6667, 0.4268], ["N", 0.8333, 1.0, 0.4268], ["N", 0.6667, 0.1667, 0.4268], ["N", 0.8333, 0.5, 0.4268], ["N", 0.0, 0.8333, 0.4268], ["N", 1.0, 0.3333, 0.4268], ["Ga", 0.1667, 0.6667, 0.3892], ["Ga", 0.3333, 1.0, 0.3892], ["Ga", 0.1667, 0.1667, 0.3892], ["Ga", 0.3333, 0.5, 0.3892], ["Ga", 0.5, 0.8333, 0.3892], ["Ga", 0.5, 0.3333, 0.3892], ["Ga", 0.6667, 0.6667, 0.3892], ["Ga", 0.8333, 1.0, 0.3892], ["Ga", 0.6667, 0.1667, 0.3892], ["Ga", 0.8333, 0.5, 0.3892], ["Ga", 0.0, 0.8333, 0.3892], ["Ga", 1.0, 0.3333, 0.3892], ["N", 0.0, 0.5, 0.3769], ["N", 0.1667, 0.8333, 0.3769], ["N", 0.0, 0.0, 0.3769], ["N", 0.1667, 0.3333, 0.3769], ["N", 0.3333, 0.6667, 0.3769], ["N", 0.3333, 0.1667, 0.3769], ["N", 0.5, 0.5, 0.3769], ["N", 0.6667, 0.8333, 0.3769], ["N", 0.5, 0.0, 0.3769], ["N", 0.6667, 0.3333, 0.3769], ["N", 0.8333, 0.6667, 0.3769], ["N", 0.8333, 0.1667, 0.3769], ["Ga", 0.0, 0.5, 0.3393], ["Ga", 0.1667, 0.8333, 0.3393], ["Ga", 0.0, 0.0, 0.3393], ["Ga", 0.1667, 0.3333, 0.3393], ["Ga", 0.3333, 0.6667, 0.3393], ["Ga", 0.3333, 0.1667, 0.3393], ["Ga", 0.5, 0.5, 0.3393], ["Ga", 0.6667, 0.8333, 0.3393], ["Ga", 0.5, 0.0, 0.3393], ["Ga", 0.6667, 0.3333, 0.3393], ["Ga", 0.8333, 0.6667, 0.3393], ["Ga", 0.8333, 0.1667, 0.3393], ["N", 0.1667, 0.6667, 0.327], ["N", 0.3333, 1.0, 0.327], ["N", 0.1667, 0.1667, 0.327], ["N", 0.3333, 0.5, 0.327], ["N", 0.5, 0.8333, 0.327], ["N", 0.5, 0.3333, 0.327], ["N", 0.6667, 0.6667, 0.327], ["N", 0.8333, 1.0, 0.327], ["N", 0.6667, 0.1667, 0.327], ["N", 0.8333, 0.5, 0.327], ["N", 0.0, 0.8333, 0.327], ["N", 1.0, 0.3333, 0.327], ["H", 0.3333, 1.0, 0.3074], ["H", 0.1667, 0.1667, 0.3074], ["H", 0.3333, 0.5, 0.3074], ["H", 0.5, 0.8333, 0.3074], ["H", 0.6667, 0.6667, 0.3074], ["H", 0.6667, 0.1667, 0.3074], ["H", 0.8333, 0.5, 0.3074], ["H", 0.0, 0.8333, 0.3074], ["H", 1.0, 0.3333, 0.3074], ["Ga", 0.9902, 0.4965, 0.9969], ["Ga", 0.1672, 0.8285, 0.9972], ["Ga", 0.0232, 0.0067, 0.0008], ["Ga", 0.154, 0.3301, 0.9975], ["Ga", 0.3318, 0.6679, 0.006], ["Ga", 0.3171, 0.1772, 0.9946], ["Ga", 0.4834, 0.4748, 0.9981], ["Ga", 0.6726, 0.8364, 0.9949], ["Ga", 0.4887, 0.0038, 0.9961], ["Ga", 0.6649, 0.3285, 0.0064], ["Ga", 0.8281, 0.6645, 0.0058], ["Ga", 0.8331, 0.1636, 0.9993], ["N", 0.1606, 0.6604, 0.0123], ["N", 0.325, 0.0037, 0.0103], ["N", 0.1686, 0.1801, 0.0142], ["N", 0.329, 0.4979, 0.0111], ["N", 0.5029, 0.8382, 0.0097], ["N", 0.4981, 0.3245, 0.0138], ["N", 0.6548, 0.6579, 0.0092], ["N", 0.8413, 0.9951, 0.0108], ["N", 0.6618, 0.1596, 0.012], ["N", 0.8297, 0.4994, 0.0136], ["N", 0.9998, 0.8277, 0.0119], ["N", 0.9932, 0.3354, 0.0121], ["Ga", 0.1637, 0.6658, 0.0499], ["Ga", 0.3326, 0.0022, 0.0479], ["Ga", 0.1685, 0.1693, 0.0502], ["Ga", 0.3315, 0.4971, 0.0496], ["Ga", 0.5027, 0.8369, 0.049], ["Ga", 0.4976, 0.3311, 0.0504], ["Ga", 0.6624, 0.6657, 0.0491], ["Ga", 0.8353, 0.9996, 0.0486], ["Ga", 0.6659, 0.1635, 0.0499], ["Ga", 0.8345, 0.4995, 0.0512], ["Ga", 0.0024, 0.8348, 0.0501], ["Ga", 0.9999, 0.3338, 0.049], ["N", 0.0, 0.5, 0.0622], ["N", 0.1667, 0.8333, 0.0622], ["N", 0.0, 0.0, 0.0622], ["N", 0.1667, 0.3333, 0.0622], ["N", 0.3333, 0.6667, 0.0622], ["N", 0.3333, 0.1667, 0.0622], ["N", 0.5, 0.5, 0.0622], ["N", 0.6667, 0.8333, 0.0622], ["N", 0.5, 0.0, 0.0622], ["N", 0.6667, 0.3333, 0.0622], ["N", 0.8333, 0.6667, 0.0622], ["N", 0.8333, 0.1667, 0.0622], ["Ga", 0.0, 0.5, 0.0998], ["Ga", 0.1667, 0.8333, 0.0998], ["Ga", 0.0, 0.0, 0.0998], ["Ga", 0.1667, 0.3333, 0.0998], ["Ga", 0.3333, 0.6667, 0.0998], ["Ga", 0.3333, 0.1667, 0.0998], ["Ga", 0.5, 0.5, 0.0998], ["Ga", 0.6667, 0.8333, 0.0998], ["Ga", 0.5, 0.0, 0.0998], ["Ga", 0.6667, 0.3333, 0.0998], ["Ga", 0.8333, 0.6667, 0.0998], ["Ga", 0.8333, 0.1667, 0.0998], ["N", 0.1667, 0.6667, 0.112], ["N", 0.3333, 1.0, 0.112], ["N", 0.1667, 0.1667, 0.112], ["N", 0.3333, 0.5, 0.112], ["N", 0.5, 0.8333, 0.112], ["N", 0.5, 0.3333, 0.112], ["N", 0.6667, 0.6667, 0.112], ["N", 0.8333, 1.0, 0.112], ["N", 0.6667, 0.1667, 0.112], ["N", 0.8333, 0.5, 0.112], ["N", 0.0, 0.8333, 0.112], ["N", 1.0, 0.3333, 0.112], ["Ga", 0.1667, 0.6667, 0.1496], ["Ga", 0.3333, 1.0, 0.1496], ["Ga", 0.1667, 0.1667, 0.1496], ["Ga", 0.3333, 0.5, 0.1496], ["Ga", 0.5, 0.8333, 0.1496], ["Ga", 0.5, 0.3333, 0.1496], ["Ga", 0.6667, 0.6667, 0.1496], ["Ga", 0.8333, 1.0, 0.1496], ["Ga", 0.6667, 0.1667, 0.1496], ["Ga", 0.8333, 0.5, 0.1496], ["Ga", 0.0, 0.8333, 0.1496], ["Ga", 1.0, 0.3333, 0.1496], ["N", 0.0, 0.5, 0.1619], ["N", 0.1667, 0.8333, 0.1619], ["N", 0.0, 0.0, 0.1619], ["N", 0.1667, 0.3333, 0.1619], ["N", 0.3333, 0.6667, 0.1619], ["N", 0.3333, 0.1667, 0.1619], ["N", 0.5, 0.5, 0.1619], ["N", 0.6667, 0.8333, 0.1619], ["N", 0.5, 0.0, 0.1619], ["N", 0.6667, 0.3333, 0.1619], ["N", 0.8333, 0.6667, 0.1619], ["N", 0.8333, 0.1667, 0.1619], ["Ga", 0.0, 0.5, 0.1995], ["Ga", 0.1667, 0.8333, 0.1995], ["Ga", 0.0, 0.0, 0.1995], ["Ga", 0.1667, 0.3333, 0.1995], ["Ga", 0.3333, 0.6667, 0.1995], ["Ga", 0.3333, 0.1667, 0.1995], ["Ga", 0.5, 0.5, 0.1995], ["Ga", 0.6667, 0.8333, 0.1995], ["Ga", 0.5, 0.0, 0.1995], ["Ga", 0.6667, 0.3333, 0.1995], ["Ga", 0.8333, 0.6667, 0.1995], ["Ga", 0.8333, 0.1667, 0.1995], ["N", 0.1667, 0.6667, 0.2118], ["N", 0.3333, 1.0, 0.2118], ["N", 0.1667, 0.1667, 0.2118], ["N", 0.3333, 0.5, 0.2118], ["N", 0.5, 0.8333, 0.2118], ["N", 0.5, 0.3333, 0.2118], ["N", 0.6667, 0.6667, 0.2118], ["N", 0.8333, 1.0, 0.2118], ["N", 0.6667, 0.1667, 0.2118], ["N", 0.8333, 0.5, 0.2118], ["N", 0.0, 0.8333, 0.2118], ["N", 1.0, 0.3333, 0.2118], ["H", 0.3333, 1.0, 0.2314], ["H", 0.1667, 0.1667, 0.2314], ["H", 0.3333, 0.5, 0.2314], ["H", 0.5, 0.8333, 0.2314], ["H", 0.6667, 0.6667, 0.2314], ["H", 0.6667, 0.1667, 0.2314], ["H", 0.8333, 0.5, 0.2314], ["H", 0.0, 0.8333, 0.2314], ["H", 1.0, 0.3333, 0.2314], ["Ca", 0.0502, 0.8246, 0.7022], ["Ca", 0.821, 0.7495, 0.7765], ["O", 0.3945, 0.5308, 0.6292], ["O", 0.5159, 0.5666, 0.8451], ["Ca", 0.7171, 0.9875, 0.8809], ["Ca", 0.5881, 0.0778, 0.8172], ["O", 0.0649, 0.9007, 0.6276], ["O", 0.9285, 0.4857, 0.9643], ["O", 0.5038, 0.0718, 0.6764], ["O", 0.498, 0.4207, 0.6796], ["Ca", 0.6968, 0.7387, 0.9214], ["O", 0.1845, 0.4311, 0.6803], ["O", 0.1698, 0.7796, 0.964], ["O", 0.8889, 0.3545, 0.6965], ["Ca", 0.4682, 0.6751, 0.8761], ["Ca", 0.3478, 0.7139, 0.8156], ["Ca", 0.861, 0.7707, 0.605], ["O", 0.8842, 0.9418, 0.752], ["O", 0.4644, 0.0076, 0.9615], ["Ca", 0.955, 0.3145, 0.6538], ["O", 0.721, 0.8488, 0.6261], ["O", 0.0204, 0.0162, 0.7072], ["O", 0.6473, 0.9331, 0.572], ["O", 0.231, 0.1111, 0.6697], ["Ca", 0.298, 0.4182, 0.9362], ["Ca", 0.9922, 0.0119, 0.6601], ["Pr", 0.161, 0.0971, 0.5982], ["Ca", 0.6184, 0.961, 0.6522], ["Ca", 0.0864, 0.5556, 0.7036], ["Ca", 0.984, 0.8214, 0.8832], ["Ca", 0.3888, 0.2015, 0.7029], ["O", 0.9771, 0.2867, 0.749], ["O", 0.4175, 0.1682, 0.6229], ["Ca", 0.4885, 0.1015, 0.759], ["Ca", 0.389, 0.5324, 0.707], ["Ca", 0.9601, 0.3299, 0.9399], ["O", 0.1422, 0.2727, 0.5738], ["Ca", 0.4331, 0.4033, 0.8157], ["O", 0.3895, 0.5325, 0.7854], ["O", 0.7448, 0.7976, 0.8776], ["O", 0.2676, 0.9717, 0.7327], ["O", 0.7413, 0.1959, 0.6267], ["O", 0.8964, 0.5911, 0.8836], ["Ca", 0.8289, 0.3837, 0.7464], ["Ca", 0.5193, 0.3928, 0.5966], ["O", 0.197, 0.808, 0.9073], ["O", 0.6916, 0.4958, 0.6274], ["O", 0.811, 0.6446, 0.8208], ["O", 0.6767, 0.8522, 0.7917], ["Ca", 0.6855, 0.779, 0.831], ["O", 0.1691, 0.8999, 0.8479], ["O", 0.5791, 0.3175, 0.8315], ["O", 0.8509, 0.1065, 0.915], ["O", 0.8186, 0.1484, 0.9655], ["O", 0.1423, 0.043, 0.9712], ["Ca", 0.6977, 0.5253, 0.8571], ["Ca", 0.6907, 0.1587, 0.7036], ["O", 0.8103, 0.7292, 0.6868], ["Ca", 0.1332, 0.6915, 0.5941], ["O", 0.3959, 0.9346, 0.7953], ["O", 0.0641, 0.1963, 0.63], ["O", 0.2791, 0.3045, 0.7291], ["Ca", 0.8264, 0.058, 0.6017], ["Ca", 0.2623, 0.0233, 0.8089], ["Ca", 0.2832, 0.3274, 0.6548], ["O", 0.285, 0.6488, 0.7346], ["Ca", 0.7384, 0.4189, 0.8013], ["Ca", 0.6018, 0.2803, 0.6498], ["O", 0.4129, 0.8745, 0.6239], ["Ca", 0.0419, 0.2436, 0.7095], ["O", 0.149, 0.5099, 0.9195], ["Ca", 0.7208, 0.5425, 0.717], ["Ca", 0.9986, 0.6637, 0.9346], ["O", 0.9507, 0.9659, 0.576], ["Ca", 0.0421, 0.7262, 0.8189], ["Ca", 0.511, 0.7413, 0.7606], ["O", 0.2324, 0.8994, 0.5747], ["Pr", 0.4739, 0.0591, 0.5916], ["Ca", 0.2524, 0.9674, 0.9421], ["O", 0.3969, 0.3495, 0.9706], ["O", 0.4626, 0.6054, 0.9184], ["Pr", 0.7666, 0.8829, 0.7117], ["O", 0.0745, 0.5206, 0.6283], ["O", 0.6518, 0.2968, 0.5754], ["O", 0.6941, 0.8471, 0.9601], ["O", 0.9727, 0.6359, 0.7294], ["Ca", 0.938, 0.0273, 0.9456], ["O", 0.1355, 0.6155, 0.7935], ["O", 0.502, 0.7465, 0.6789], ["Ca", 0.1762, 0.4416, 0.5993], ["O", 0.3083, 0.6573, 0.5764], ["Pr", 0.133, 0.0674, 0.7499], ["O", 0.2762, 0.6729, 0.8577], ["O", 0.5714, 0.9161, 0.846], ["O", 0.5158, 0.8899, 0.9037], ["O", 0.6095, 0.9703, 0.7343], ["Ca", 0.3339, 0.7289, 0.9279], ["Ca", 0.1633, 0.7612, 0.7592], ["O", 0.1205, 0.3117, 0.9634], ["O", 0.0094, 0.4678, 0.5749], ["Ca", 0.3461, 0.8888, 0.8712], ["Pr", 0.281, 0.9546, 0.6506], ["O", 0.5973, 0.2781, 0.7273], ["O", 0.2056, 0.7663, 0.6809], ["O", 0.3462, 0.2088, 0.7821], ["O", 0.9378, 0.8336, 0.927], ["O", 0.5895, 0.6386, 0.7324], ["Ca", 0.1789, 0.4699, 0.7666], ["Ca", 0.6448, 0.0145, 0.9397], ["Pr", 0.6231, 0.628, 0.6552], ["Ca", 0.0925, 0.5783, 0.8832], ["Ca", 0.8358, 0.426, 0.6022], ["Ca", 0.4009, 0.8548, 0.7072], ["O", 0.817, 0.0645, 0.6803], ["O", 0.0761, 0.8758, 0.7845], ["Ca", 0.4718, 0.4112, 0.757], ["Ca", 0.5064, 0.7272, 0.5986], ["Ca", 0.2856, 0.6367, 0.6524], ["O", 0.3641, 0.1901, 0.5733], ["Ca", 0.7882, 0.0654, 0.7674], ["O", 0.5327, 0.5659, 0.5744], ["O", 0.7152, 0.5066, 0.7654], ["O", 0.8923, 0.6476, 0.5758], ["O", 0.7035, 0.2111, 0.7827]]}, "definitions": "The barrier for holes is the channel's valence edge less the insulator's, and that for electrons is the insulator's conduction edge less the channel's. By our own rule, the glass's valence edge passes over one filled level for every 20 anions, which in oxides usually puts it 0.2 to 0.7 eV under the highest, and with nitrogen can put it further. Its conduction edge passes over up to as many empty levels that are spread over fewer than ten atoms.", "notes_on_the_results": {"caveats": ["Half or more of this design's stacks partly crystallised, so its mean barriers aren't those of a wholly amorphous insulator."]}, "run_times": ["r²SCAN and HSE06 on the channel's crystal in our DFT code (4 atoms): 11 s on 16 vCPUs (Intel Xeon).", "melt, quench and vibrations of the glass with PET-MAD, 6 runs (115 atoms): 1,529 to 2,124 s each on 4 vCPUs (AMD EPYC).", "r²SCAN relaxation of the glass in our DFT code, 6 runs (115 atoms): 325 to 886 s each on 16 vCPUs (Intel Xeon).", "levels of the glass in our DFT code, once with HSE06 and twice with dielectric-dependent PBE0, 6 runs (115 atoms): 472 to 1,372 s each on 16 vCPUs (Intel Xeon).", "melt and quench of the insulator on the channel with PET-MAD, 10 runs (292 atoms): 1,113 to 1,655 s each on 16 vCPUs (AMD EPYC).", "r²SCAN relaxation of the stack in our DFT code, 10 runs (382 atoms): 579 to 1,709 s each on 16 vCPUs (Intel Xeon)."]}